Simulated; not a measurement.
{"formula": "AgCd2GaSe4", "space_group": "I-42m", "property": "electronic permittivity and Born charges", "method": {"name": "HSE06 perturbation theory, with the ions held, on the structure from r²SCAN+rVV10", "program": "dft", "known_error": "In our tests of HSE06 on 19 crystals without moments, the electronic permittivity was typically 2% from the measured one, and at worst 35% too low."}, "notes": ["The structure's stability wasn't tested in HSE06.", "The remaining notes are on the crystal's structure and ground state.", "r²SCAN+rVV10 puts Cu's and Ag's filled d levels too high, so such a compound's gap is typically 0.6 to 1.1 eV too narrow, and can close."], "caution": "Some of these results are doubtful; see the notes after them.", "structure": {"cell": {"a": 6.056, "c": 11.52}, "sites": [["Ag", "2a", 0, 0, 0], ["Cd", "4d", 0, 0.5, 0.25], ["Ga", "2b", 0, 0, 0.5], ["Se", "8i", 0.2333, 0.2333, 0.383]], "relaxed_in": "r²SCAN+rVV10", "starting_structure": "a calculated one from the Alexandria database"}, "values": {"electronic_permittivity": null, "refractive_index": null, "principal_refractive_indices": null, "birefringence": null, "reflectance_below_the_gap": null, "electronic_polarisability_Å3_per_formula_unit": null, "electronic_permittivity_tensor": null, "born_charges_e": null}, "ground_state": {"method": "r²SCAN+rVV10", "program": "dft", "energy_above_hull_meV_per_atom": 2, "magnetic_order": "none"}, "notes_on_the_results": {"notes": ["The numbers that follow are only as calculated, and are too unsure to count as results. The response to a field didn't converge with the k-points of our usual mesh, and no finer one was run.", "Electronic permittivity ε∞, with the ions held: 6.26 in the plane of a and b and 6.10 along c, with a mean of 6.21. Well below the gap and above the vibrations, the mean gives a refractive index of 2.492, and the birefringence is 0.031, with the lower index for a field along c.", "Born charges in e, as means over directions: Ag +1.19 (principal values +0.93, +1.32 and +1.32), Cd +2.27, Ga +2.64, Se −2.09 (principal values −2.64, −2.10 and −1.54).", "Where the gap without exact exchange is narrow or closed, as it is here, HSE06's electronic permittivity can be far off."]}, "run_times": {"this_property": ["HSE06 single point (8 atoms, 36 k-points): 29 s on 16 vCPUs (AMD EPYC).", "HSE06 DFPT permittivity and Born charges with their ground state (8 atoms, 36 k-points): 8.5 min on 16 vCPUs (AMD EPYC).", "Together these used 2.4 vCPU-hours."]}}